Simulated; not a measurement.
{"formula": "YMnGa2", "space_group": "Cmcm", "property": "orbital make-up of the electronic states", "method": {"name": "r²SCAN, with Löwdin's projections of the states", "program": "our DFT code", "known_error": "In our tests on 61 crystals, our DFT code and VASP agreed within 0.05 eV on a centre and 1 point on a share nine times in ten, but another choice of orbitals often changes a share by 10 to 60% of itself, and typically moves a centre by 0.1 eV, or by 0.3 for an early metal's d and 0.7 for a metal's p."}, "notes": ["Our DFT code projects the states on free atoms' orbitals, made orthogonal by Löwdin's method, and our own script averages over energy, so counts and shares are approximate.", "A shell's centre is the mean energy of the middle 80% of its filled states, over all its element's atoms, and its marks are the means around their 10% and 90% points. Its count includes its share of the bonds, so a formally empty shell has one too.", "Energies are from the Fermi level, and states are counted down to −12 eV, or −17 for Y 4d, Ga 4s and Ga 4p. A shell may have gaps between its marks, so its centre is a mean and needn't be a level. Weight in a distant band can pull a mark far out, and the centre too.", "Densities of states are of both spins, and are converged to about 5%, except beside narrow peaks and in dips. Those at the Fermi level are averaged over about 0.1 eV, so beside a steep edge they take in its tail.", "The rest of the states lies in shells that aren't named, such as most elements' outer s, or in no orbital, as between the atoms. Most metals' empty p shells aren't projected on, so their neighbours' counts and shares take in part of that weight.", "The d shell of Y is wide enough to take in part of the neighbours' states, so its weight in the filled states and at the Fermi level can be too high.", "The remaining notes are on the crystal's structure and ground state.", "A non-collinear magnetic order, of which none was calculated, may be lower.", "r²SCAN can give a metal moments that are too large, or that the real one lacks, and can choose the wrong order."], "structure": {"cell": {"a": 4.354, "b": 10.611, "c": 6.494}, "sites": [["Y", "4c", 0, 0.0776, 0.25], ["Mn", "4c", 0, 0.7925, 0.25], ["Ga", "8f", 0, 0.3741, 0.0564]], "relaxed_in": "r²SCAN", "starting_structure": "a calculated one from the Alexandria database"}, "values": {"filled_shells": {"Y 4d": {"electrons_per_atom": 2.2, "centre_eV": -2.29, "lower_mark_eV": -6.6, "upper_mark_eV": -0.4}, "Mn 3d": {"electrons_per_atom": 5.5, "centre_eV": -3.1, "lower_mark_eV": -4.1, "upper_mark_eV": -1.1}, "Ga 4s": {"electrons_per_atom": 1.1, "centre_eV": -6.7, "lower_mark_eV": -9.0, "upper_mark_eV": -2.6}, "Ga 4p": {"electrons_per_atom": 2.4, "centre_eV": -2.75, "lower_mark_eV": -6.8, "upper_mark_eV": -0.8}}, "states_at_the_fermi_level_per_eV_per_atom": 0.49, "mean_states_per_eV_per_atom_in_ranges_from_the_fermi_level": {"−1.5 to 0 eV": 0.58, "−0.3 to 0 eV": 0.41, "0 to 0.3 eV": 0.47, "0 to 1.5 eV": 0.59}, "shares_at_the_fermi_level_percent": {"Mn 3d": 38, "Y 4d": 30, "Ga 4p": 23, "Ga 4s": 2, "the rest": 6}, "states_at_the_fermi_level_per_eV_per_atom_of_its_element": {"Y 4d": 0.59, "Mn 3d": 0.76, "Ga 4s": 0.024, "Ga 4p": 0.23}}, "ground_state": {"method": "r²SCAN", "program": "our DFT code", "energy_above_hull_meV_per_atom": 34, "magnetic_order": "ferromagnetic"}, "notes_on_the_results": {"notes": ["Within 1.5 eV of the Fermi level the density of states, per eV and atom and averaged over about 0.1 eV, is highest (0.91) at +1.25 eV. Within 1.5 eV of the Fermi level it is lowest (0.33) at +0.35 eV."]}, "run_times": {"this_property": ["Our DFT code, r²SCAN single point with density of states (8 atoms, 486 k-points, 2,560-point k-mesh for the density of states, spin-polarised): 43 s on 16 vCPUs (AMD EPYC)."]}}